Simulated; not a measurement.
{"formula": "C32H20B2F20P2", "space_group": "P-1", "property": "orbital make-up of the electronic states", "method": {"name": "r²SCAN+rVV10, with Löwdin's projections of the states", "program": "our DFT code", "known_error": "In our tests on 61 crystals, our DFT code and VASP agreed within 0.05 eV on a centre and 1 point on a share nine times in ten, but another choice of orbitals often changes a share by 10 to 60% of itself, and typically moves a centre by 0.1 eV, or by 0.3 for an early metal's d and 0.7 for a metal's p."}, "notes": ["Our DFT code projects the states on free atoms' orbitals, made orthogonal by Löwdin's method, and our own script averages over energy, so counts and shares are approximate.", "A shell's centre is the mean energy of the middle 80% of its filled states, over all its element's atoms, and its marks are the means around their 10% and 90% points. Its count includes its share of the bonds, so a formally empty shell has one too.", "Energies are from the valence-band top, and states are counted down to −12 eV. A shell may have gaps between its marks, so its centre is a mean and needn't be a level. Weight in a distant band can pull a mark far out, and the centre too.", "The shares of the highest filled and the lowest empty state are means over any states that are degenerate with them. Those within 0.3 eV can differ, since a flatter band nearby can outweigh that state.", "The remaining notes are on the crystal's structure and ground state.", "In a crystal of molecules, the gap in r²SCAN+rVV10 was typically 35 to 45% narrower than by G₀W₀ in our tests."], "caution": "Some of these results are doubtful; see the notes after them.", "structure": {"cell": {"a": 9.456, "b": 9.448, "c": 10.242, "alpha": 67.7, "beta": 84.52, "gamma": 67}, "sites": [["C", "2i", 0.0448, 0.387, 0.2908], ["C", "2i", 0.0747, 0.49, 0.1628], ["C", "2i", 0.1252, 0.9824, 0.7776], ["C", "2i", 0.1367, 0.2199, 0.3572], ["C", "2i", 0.1538, 0.0828, 0.6463], ["C", "2i", 0.1812, 0.9621, 0.9061], ["C", "2i", 0.2167, 0.6561, 0.3449], ["C", "2i", 0.2344, 0.8076, 0.3506], ["C", "2i", 0.2442, 0.1657, 0.6559], ["C", "2i", 0.2084, 0.4292, 0.0991], ["C", "2i", 0.2713, 0.0464, 0.9089], ["C", "2i", 0.2721, 0.699, 0.6461], ["C", "2i", 0.2732, 0.168, 0.2922], ["C", "2i", 0.3023, 0.1498, 0.7823], ["C", "2i", 0.3101, 0.2672, 0.1659], ["C", "2i", 0.4242, 0.7171, 0.6538], ["H", "2i", 0.0967, 0.6775, 0.3284], ["H", "2i", 0.1943, 0.9127, 0.2512], ["H", "2i", 0.2149, 0.6896, 0.7442], ["H", "2i", 0.264, 0.5473, 0.4412], ["H", "2i", 0.279, 0.6269, 0.2572], ["H", "2i", 0.2944, 0.5843, 0.6309], ["H", "2i", 0.3558, 0.7807, 0.3674], ["H", "2i", 0.4083, 0.8341, 0.6617], ["H", "2i", 0.4905, 0.7082, 0.5623], ["H", "2i", 0.4932, 0.6166, 0.7476], ["B", "2i", 0.0904, 0.0976, 0.498], ["P", "2i", 0.1378, 0.8663, 0.498], ["F", "2i", -0.0216, 0.648, 0.1027], ["F", "2i", 0.0377, 0.896, 0.7849], ["F", "2i", 0.0773, 0.5399, 0.6456], ["F", "2i", 0.1482, 0.8633, 0.0272], ["F", "2i", 0.2815, 0.2687, 0.5395], ["F", "2i", 0.2419, 0.5265, 0.9778], ["F", "2i", 0.3256, 0.0287, 1.0315], ["F", "2i", 0.3868, 0.2345, 0.7824], ["F", "2i", 0.3822, 0.016, 0.3562], ["F", "2i", 0.4435, 0.211, 0.1095]], "relaxed_in": "r²SCAN+rVV10", "starting_structure": "a measured one from the Crystallography Open Database"}, "values": {"filled_shells": {"C 2p": {"electrons_per_atom": 2.6, "centre_eV": -5.09, "lower_mark_eV": -9.9, "upper_mark_eV": -0.6}, "H 1s": {"electrons_per_atom": 0.7, "centre_eV": -4.82, "lower_mark_eV": -10.3, "upper_mark_eV": -2.2}, "B 2p": {"electrons_per_atom": 2.3, "centre_eV": -3.27, "lower_mark_eV": -8.8, "upper_mark_eV": -0.8}, "P 3p": {"electrons_per_atom": 2.7, "centre_eV": -3.08, "lower_mark_eV": -8.4, "upper_mark_eV": -0.2}, "F 2p": {"electrons_per_atom": 5.2, "centre_eV": -6.1, "lower_mark_eV": -9.4, "upper_mark_eV": -3.3}}, "shares_within_0.3_eV_of_the_valence_band_top_percent": {"C 2p": 66, "F 2p": 19, "P 3p": 8, "B 2p": 4, "H 1s": 1, "the rest": 2}, "shares_within_0.3_eV_of_the_conduction_band_bottom_percent": {"C 2p": 63, "F 2p": 8, "P 3p": 4, "B 2p": 4, "H 1s": 2, "the rest": 18}, "shares_of_the_highest_filled_state_percent": {"C 2p": 58, "P 3p": 18, "F 2p": 13, "B 2p": 9, "H 1s": 1, "the rest": 1}, "shares_of_the_lowest_empty_state_percent": {"C 2p": 38, "F 2p": 13, "H 1s": 8, "the rest": 41}}, "ground_state": {"method": "r²SCAN+rVV10", "program": "our DFT code", "energy_above_hull_meV_per_atom": 445, "magnetic_order": "none"}, "notes_on_the_results": {"notes": ["What a shell has below the lowest energy that is counted, as in the 2s bands of N, O and F, is left out, so its count can be short. That limit may run through a band here, so the marks and centres of H 1s may depend on it.", "The rest of the states lies in shells that aren't named, such as most elements' outer s, or in no orbital, as between the atoms. At the lowest empty state it is so large that the named shells are a poor description.", "The remaining notes are on the crystal's structure and ground state.", "The crystal's relaxation moved far from the starting structure.", "Its volume ends 7% smaller than in the measured structure from which it began. The calculation leaves out thermal and zero-point expansion."]}, "run_times": {"this_property": ["Our DFT code, r²SCAN+rVV10 single point with density of states (76 atoms, 3×3×3 k-mesh, 294-point k-mesh for the density of states): 6.4 min on 16 vCPUs (Intel Xeon)."]}}